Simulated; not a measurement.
{"formula": "HfGe2O6", "space_group": "C2/c", "property": "Seebeck coefficient against doping and temperature", "of": {"carriers": "holes"}, "method": {"name": "Boltzmann equation at a constant relaxation time, on HSE06's bands with spin–orbit coupling, as our own script fitted them to its levels and r²SCAN's", "program": "The DFT code and BoltzTraP2 26.3.1"}, "notes": ["BoltzTraP2 interpolated the bands from 166 k-points that symmetry leaves distinct, and misses further points near the edges by about 2 meV.", "Each mass is that of one parabolic band with as many holes and the same conductivity or Seebeck coefficient.", "The values without an axis are for grains of all orientations side by side. In so low a symmetry the axes are the conductivity's principal ones, which are found anew at each doping and temperature.", "While one sign of carrier conducts, the coefficient depends on how the relaxation time changes with energy, and not on its length. The second set of values has scattering in proportion to the density of states, which in doped crystals missed measurements by more, nearly always falling short, and sometimes had the wrong sign.", "Doping only moves the Fermi level in the static crystal's bands, which is crude at 10²¹ per cm³. Phonon drag and polarons are left out, and whether the crystal can be so doped or so heated isn't calculated.", "The remaining notes are on the crystal's structure and ground state.", "The gap in r²SCAN is typically 20 to 30% too narrow, by our tests."], "caution": "Some of these results are doubtful; see the notes after them.", "values": {"net_doping_per_cm3": [1e+18, 1e+19, 1e+20, 1e+21], "seebeck_coefficient_microvolt_per_K": {"300 K": [703, 505, 308, 122], "600 K": [783, 585, 387, 194], "900 K": [835, 636, 438, 243]}, "seebeck_coefficient_with_scattering_by_density_of_states_microvolt_per_K": {"300 K": [649, 451, 256, 76], "600 K": [732, 533, 335, 141], "900 K": [786, 587, 389, 194]}, "seebeck_coefficient_by_axis_microvolt_per_K": {"best conducting": {"300 K": [698, 500, 303, 121], "600 K": [777, 579, 381, 187], "900 K": [821, 623, 425, 228]}, "second": {"300 K": [703, 505, 307, 113], "600 K": [773, 574, 376, 181], "900 K": [825, 627, 429, 234]}, "third": {"300 K": [775, 578, 384, 203], "600 K": [872, 674, 476, 280], "900 K": [920, 722, 524, 327]}}, "conductivity_over_relaxation_time_1e18_per_ohm_m_s": {"300 K": [0.0079, 0.079, 0.78, 6.6], "600 K": [0.0048, 0.048, 0.48, 4.2], "900 K": [0.0032, 0.032, 0.32, 2.9]}, "conductivity_over_relaxation_time_by_axis_1e18_per_ohm_m_s": {"best conducting": {"300 K": [0.013, 0.13, 1.3, 11], "600 K": [0.0078, 0.078, 0.77, 6.7], "900 K": [0.005, 0.05, 0.49, 4.5]}, "second": {"300 K": [0.0094, 0.094, 0.93, 8.0], "600 K": [0.0055, 0.055, 0.54, 4.7], "900 K": [0.0035, 0.035, 0.34, 3.1]}, "third": {"300 K": [0.00096, 0.0096, 0.097, 1.1], "600 K": [0.0012, 0.012, 0.12, 1.2], "900 K": [0.0012, 0.012, 0.12, 1.2]}}, "fermi_level_below_the_valence_band_top_eV": {"300 K": [-0.15, -0.09, -0.03, 0.05], "600 K": [-0.37, -0.25, -0.13, 0.0], "900 K": [-0.61, -0.43, -0.25, -0.07]}, "conductivity_mass_in_electron_masses": {"300 K": [3.6, 3.6, 3.6, 4.2], "600 K": [5.8, 5.8, 5.9, 6.7], "900 K": [8.8, 8.8, 8.9, 9.7]}, "seebeck_mass_in_electron_masses": {"300 K": [5.1, 5.1, 5.0, 4.6], "600 K": [4.7, 4.7, 4.7, 4.6], "900 K": [4.7, 4.7, 4.7, 4.6]}, "highest_power_factor_over_relaxation_time_1e10_W_per_m_K2_s": {"300 K": 11, "600 K": 16, "900 K": 17}, "doping_at_that_power_factor_per_cm3": {"300 K": 5e+20, "600 K": 1e+21, "900 K": 1e+21}, "seebeck_coefficient_at_that_power_factor_microvolt_per_K": {"300 K": 175, "600 K": 194, "900 K": 243}, "gap_of_these_bands_eV": 5.96}, "structure": {"cell": {"a": 10.187, "b": 9.296, "c": 5.649, "beta": 109.46}, "sites": [["Hf", "4e", 0, 0.107, 0.25], ["Ge", "8f", 0.2012, 0.417, 0.2505], ["O", "8f", 0.1147, 0.0627, 0.6298], ["O", "8f", 0.134, 0.4913, 0.953], ["O", "8f", 0.1456, 0.2405, 0.2303]], "relaxed_in": "r²SCAN", "starting_structure": "a calculated one from the Alexandria database"}, "ground_state": {"method": "r²SCAN", "program": "dft", "energy_above_hull_meV_per_atom": 63, "magnetic_order": "none"}, "notes_on_the_results": {"notes": ["The bands are r²SCAN's, corrected by a fit to HSE06's own levels at 38 k-points. Near the edges the fit misses a point that is left out of it by about 7 meV, on average.", "The bands have a gap of 5.96 eV, against a gap of 4.75 eV in r²SCAN with spin–orbit coupling.", "Within 0.3 eV of their top, the valence bands have maxima at the zone-boundary point k = (1, 0, 0) (one valley), at the zone-boundary point k = (1, 0, 0) (one valley, 0.04 eV lower), at the zone-boundary point k = (0.5, 0.5, 0) (one valley, 0.13 eV lower) and at a point near k = (0, 0.7, 0) (2 valleys, 0.17 eV lower). Here k is in the reciprocal axes of the conventional cell. Valleys with a barrier of under 15 meV between them count as one.", "The highest power factor is sought among the dopings of 10¹⁷ to 10²¹ per cm³ that give the coefficient the carriers' own sign, and leave the Fermi level within 0.5 eV of the gap. At 600 and 900 K it is still rising at one of those limits."], "on_the_method": {"known_error": "In our only tests with gaps over 1 eV in r²SCAN, on three oxides and TiCoSb, whose gaps reach 2.2 eV, it fell short of all 14 measured coefficients, typically by a third."}}, "run_times": {"this_property": ["r²SCAN+SOC single point with band energies, 5 runs (18 atoms, 36 k-points): from 16 s (bands at 8 k-points) to 50 s (bands at 54 k-points) on 16 vCPUs (AMD EPYC), summing to 2.5 min.", "Gaussian-process model of a hybrid's correction to the bands, 3 runs: 1 to 2 s each on 4 vCPUs (AMD EPYC), summing to 4 s.", "HSE06+SOC single point with band energies, 3 runs (18 atoms, 18 k-points, light settings): from 97 s (bands at 9 k-points) to 99 s (bands at 12 k-points) on 32 vCPUs (AMD EPYC), summing to 4.9 min.", "BoltzTraP2, band interpolation and Boltzmann transport (18 atoms, 16 bands, 166 irreducible k-points): 5 s on 4 vCPUs (AMD EPYC).", "BoltzTraP2, band interpolation and search for valleys (18 atoms, 16 bands, 166 irreducible k-points): 2 s on 4 vCPUs (AMD EPYC).", "Together these used 3.3 vCPU-hours."]}}